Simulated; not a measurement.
{"film": "amorphous In–Zn oxide (In:Zn = 1:2)", "defect": "an oxygen vacancy", "method": "Plane-wave PAW DFT in VASP 6.6.1, with the potentials In_d, Ga_d_GW, Zn, O and H, at 450 eV, in a periodic amorphous cell of about 72 metal atoms, made self-consistent at the one k-point (¼, ¼, ¼). Each run begins with a rough one in PBEsol, which in a charged cell gives a BRMIX warning, as it starts from neutral atoms. Every run is a single point at a structure that r²SCAN relaxed in our DFT code, in a cell that a learned potential had quenched. A defect's structure is a minimum from a search about one site. It needn't be the lowest there, nor its charge the stable one. The cell has one defect for about 100 O, and a uniform background cancels any charge. Its O are matched to the perfect film's by the least movement, which also names any vacant site, and a distance from the defect is from the nearest of that site and its H. r²SCAN and LAK are meta-GGAs, and HSE06 is a screened hybrid. A shift is a core electron's binding energy, as XPS sees it, less its element's mean in the perfect cell. An initial-state shift has no hole, and is that of the depth of r²SCAN's 1s level, for the metals too. A shift with the hole comes from the cost in total energy of taking an electron from one atom's O 1s, In 3d, Ga 2p or Zn 2p shell and out of the cell, while the valence electrons relax, without spin, and the atoms and the other core electrons are held. That cost less the 1s level's depth is set against its mean over eight O, or two atoms of that metal, drawn at random from the perfect cell, and the difference is added to the initial-state shift. A defect's cell is aligned with the perfect one on the levels of the half of the atoms that lie furthest from the defect. The atoms described are any hydroxyl's O, the nearest metal to any H on metal and, where electrons are trapped, the nearby metal or pair of metals whose spheres gain most s electrons in r²SCAN. Beside an H, those must also match the metals that hold the electrons in our DFT code. If that leaves no O or no metal, the most changed one is added, which is that within 4 Å whose 1s level the defect moves most, up or down. In, Ga and Zn count as bonded to O within 2.65, 2.35 and 2.5 Å, and to H within 2.45, 2.2 and 2.25, and H to O within 1.3.", "film's_making": "The film is modelled by 7 cubic, periodic and stoichiometric cells of 156 atoms, with no surface and no hydrogen of their own. A learned potential cooled each from a melt, at 10 K/ps from 1,900 to 700 K, at no pressure. 1 more of this film's cells was dropped for beginning to crystallise. r²SCAN relaxed the cells to zero pressure, though a cube keeps a shear stress of about 1 GPa, and aged them: it put a vacancy (neutral, and +2) or a proton at each O, or a hydride beside each metal atom, relaxed, undid that and relaxed again, and kept any form that was over 0.04 eV lower with no O–O or metal–metal bond. A wider search can still find lower ones. A sputtered or ALD film isn't made so, and its structure may differ.", "known_errors": "An initial-state shift can have the wrong sign beside a defect: in our first 450 or so defects, r²SCAN's hole added 0.4 to 1.0 eV at a hydroxyl, and took 0.3 to 1.0 eV from a metal with trapped electrons, 0.2 ± 0.1 from a hydride's metal and 0.1 ± 0.2 from an O beside a vacancy. Beside a charged defect that was alone, with no free carriers, the shifts would be roughly 0.2 eV higher for each positive charge and lower for each negative one, which can be 100% of them, and that isn't added. The few drawn atoms leave the zero of the shifts with a hole unsure by about 0.04 eV, or 8% of a shift of 0.5 eV. In five defects' cells, a cutoff of 600 eV or four k-points moved r²SCAN's shifts by at most 0.01 eV, or 2% of their mean size. Between gases, such shifts were within about 5% of those of PySCF with all electrons, though each metal had only two or three gases. No larger cell was tried, and no second code has repeated a film.", "lab_check": "Against hydroxyls' measured O 1s shifts in eight crystalline hydroxides and oxyhydroxides, r²SCAN's were 14% (0.16 eV) off on average, mostly too small, which passes our bar of 25%. LAK's and HSE06's were 12% off. In amorphous InGaZnO₄, ZnGa₂O₄ and ZnAl₂O₄, seven separations of O 1s from a metal's line, less the same in that metal's own oxide, were 92% (0.23 eV) off in r²SCAN, which misses that bar, though the sources themselves scatter by 0.1 to 0.3 eV. The shifts of metal–metal bonds in GaSe and InSe had the right sign and were 33% too small, but are too few for a test. No shift at a vacancy or a hydride was checked.", "series": "XPS shifts: oxygen vacancies in amorphous In–Zn oxide (In:Zn = 1:2)", "cell": {"name": "cell 6, site 135", "atoms_with_no_defect": "In24 Zn48 O84", "side_Å": 12.61, "film's_density_g/cm³": 6.17}, "charge": "0", "metals_about_the_vacant_site_in_the_perfect_film": "InZn2", "atoms_within_4_Å_of_the_defect_or_described_below,_by_their_numbers_in_this_cell,_xyz_in_Å": "the vacant site: 0.00 0.00 0.00; Zn 25: -1.28 -0.13 0.98; Zn 44: 1.30 0.47 0.88; In 1: 0.37 -1.48 -1.12; O 107: 1.34 -0.15 -2.63; O 106: -3.01 0.44 0.29; O 115: 1.40 -0.11 2.78; O 140: 2.99 0.93 -0.08; O 96: 0.53 -3.09 0.21; O 78: -1.23 1.68 -2.36; Zn 28: -0.15 2.93 -1.44; O 81: 1.44 2.34 1.78; O 113: -1.28 -1.47 -2.66; O 131: -1.44 1.89 2.35; O 77: -1.87 -1.26 2.48; Zn 42: -2.75 1.52 -1.34; Zn 34: -0.49 0.18 -3.39; Zn 39: 2.48 1.33 -2.19; Zn 58: -0.21 -0.87 3.51; O 83: 1.77 3.02 -1.52; Zn 57: -0.20 3.39 1.91", "atoms": [{"line": "O 1s of atom 131", "is": "the most changed O within 4 Å", "neighbours_(and_how_many_O_each_metal_has)": "Zn at 1.95 Å (4 O), Zn at 2.00 Å (4 O), In at 2.10 Å (5 O), Zn at 2.45 Å (3 O)", "from_the_defect_Å": 3.34, "in_the_perfect_film": "Zn at 1.96 Å (4 O), Zn at 2.01 Å (4 O), In at 2.12 Å (5 O), Zn at 2.28 Å (4 O)", "moved_from_there_Å": 0.04, "initial-state_shift_in_r²SCAN_eV": 0.26, "of_which_the_change_from_the_perfect_film_eV": -0.09, "shift_with_the_hole_eV": {"r²SCAN": 0.14, "LAK": 0.15, "HSE06": 0.14}}, {"line": "In 3d of atom 1", "is": "a metal with a share of the trapped electrons", "neighbours": "O at 2.09, 2.19, 2.23 and 2.26 Å; nearest metal Zn at 2.94 Å", "from_the_defect_Å": 1.9, "in_the_perfect_film": "O at 2.07, 2.07, 2.13, 2.22 and 2.22 Å; nearest metal Zn at 2.91 Å", "moved_from_there_Å": 0.18, "s_electrons_gained_in_r²SCAN": 0.06, "initial-state_shift_in_r²SCAN_eV": 0.59, "of_which_the_change_from_the_perfect_film_eV": 0.52, "shift_with_the_hole_eV": {"r²SCAN": 0.09, "LAK": 0.08, "HSE06": 0.09}}], "other_atoms_within_4_Å": {"columns": "the atom (and its neighbours), its distance from the defect in Å, its initial-state shift in r²SCAN, and the change in that from the perfect film, in eV", "rows": ["Zn 25 (3 O, was 4 O) 1.62 1.17 1.00", "Zn 44 (3 O, was 4 O) 1.64 1.02 1.09", "O 107 (InZn3) 2.95 0.27 0.04", "O 106 (In2Zn2) 3.06 0.23 0.08", "O 115 (Zn4) 3.12 0.23 -0.02", "O 140 (InZn3) 3.13 -0.13 0.02", "O 96 (InZn2) 3.14 -0.27 -0.04", "O 78 (Zn4) 3.14 0.05 0.03", "Zn 28 (4 O) 3.27 -0.01 0.05", "O 81 (InZn3) 3.27 0.07 0.06", "O 113 (In2Zn2) 3.30 0.33 0.01", "O 77 (Zn4) 3.35 0.14 -0.02", "Zn 42 (4 O) 3.41 0.05 -0.01", "Zn 34 (4 O) 3.43 0.07 0.01", "Zn 39 (5 O, was 4 O) 3.57 -0.02 -0.01", "Zn 58 (4 O) 3.62 0.14 -0.08", "O 83 (In2Zn2) 3.82 -0.22 0.00", "Zn 57 (4 O) 3.90 -0.17 -0.04"]}, "initial-state_shifts_in_r²SCAN_of_the_cell's_83_O": {"mean_change_from_the_perfect_film_of_the_11_within_4_Å_eV": 0.01, "greatest_eV": {"here": 0.58, "at_the_same_sites_in_the_perfect_film": 0.61}, "number_over_+0.8_eV": {"here": 0, "at_the_same_sites_in_the_perfect_film": 0}}, "mean_seconds_for_one_hole_on_16_vCPUs,_with_the_last_two_starting_from_r²SCAN's_orbitals": {"the start in PBEsol": 222, "r²SCAN": 456, "LAK": 456, "HSE06": 1924}, "run_times": ["r²SCAN ground state, with core levels and field gradients, in VASP, 2 runs (155 to 156 atoms): 397 to 449 s each on 16 vCPUs (AMD EPYC).", "single points with a core hole in r²SCAN, then LAK, then HSE06, in VASP, 2 runs (155 atoms): 2,714 to 3,406 s each on 16 vCPUs (AMD EPYC, Intel Xeon).", "LAK ground state, with core levels and field gradients, in VASP (155 atoms): 759 s on 16 vCPUs (AMD EPYC).", "HSE06 ground state, with core levels and field gradients, in VASP (155 atoms): 3,223 s on 16 vCPUs (AMD EPYC)."]}